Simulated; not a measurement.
{"formula": "PbO2", "space_group": "I4_1/amd", "property": "relaxed structure and formation energy", "method": {"name": "r²SCAN", "program": "dft", "known_error": "On oxides and halides in our tests, it missed measured formation enthalpies by 0.07 eV per atom and volumes by 1% on average. Its competing phases and elements may have used any of our builds. Put on one zero, their energies agreed within 0.13 meV per atom in nine of ten, but about one magnetic run in fifty ended in another state."}, "notes": ["A learned potential took the relaxation's first steps, and DFT finished it. No distortion of lower symmetry was looked for, except any that an order of spins or orbitals brings, so the crystal may be unstable against one.", "The values with spin–orbit coupling rest on a further run, with no atom moved. All the others leave it out. In our tests on four compounds of Pb, formation energies lay 0.12 eV per atom below measured enthalpies on average without the coupling, and 0.03 below with it.", "The hull is built from a list of measured and predicted phases of these elements, in the same method. Most of those were relaxed by a learned potential and then loosely by DFT, which in a few left the potential's cell as it was.", "Without spin–orbit coupling, which lowers free atoms of Tl, Pb, Bi and Po, the cohesive energy is too high.", "The formation energy is relative to fcc Pb and O₂ molecules."], "caution": "Some of these results are doubtful; see the notes after them.", "values": {"formation_energy_eV_per_atom": -0.888, "energy_above_hull_meV_per_atom": 76, "cohesive_energy_eV_per_atom": 3.72, "band_gap_eV": 0.17, "gap_is_direct": false, "least_direct_gap_eV": 0.57, "density_g_per_cm3": 8.27, "volume_Å3_per_atom": 16.01, "magnetic_order": "none", "formation_energy_with_spin_orbit_eV_per_atom": -0.803, "band_gap_with_spin_orbit_eV": 0.18, "least_direct_gap_with_spin_orbit_eV": 0.6, "dimensions_of_bonding": 3, "is_polar": false, "nearest_neighbours_Å": {"Pb–O": 2.17}, "neighbours": {"Pb": "6 O (2 at 2.17 and 4 at 2.18 Å)", "O": "3 Pb (1 at 2.17 and 2 at 2.18 Å)"}, "shortest_distances_of_other_pairs_Å": {"Pb–Pb": 3.42}, "lowest_mixture_of_other_formulas": [{"formula": "Pb2O3", "space_group": "P2_1/c", "share_of_atoms": 0.833, "formation_energy_eV_per_atom": -1.097, "structure_is_from": "the Materials Project"}, {"formula": "O2", "space_group": "C2/m", "share_of_atoms": 0.167, "formation_energy_eV_per_atom": -0.028, "structure_is_from": "the Materials Project"}], "energy_above_that_mixture_meV_per_atom": 31}, "measured": ["Measured on PbO2 (P42/mnm): cohesive energy 232 kcal/mol.", "Measured on PbO2 (P42/mnm): cohesive energy 3.34 eV per atom (heats of formation).", "Measured on PbO2 (tetragonal, P42/mnm): cohesive energy 3.3235 eV per atom (0 K).", "Measured on PbO2 (phase not stated): density 9375 kg/m³ (tetragonal).", "Measured on PbO2 (plattnerite (tetragonal), P42/mnm): density 9.4 g/cm³.", "Measured on PbO2 (P42/mnm): density 9.37 g/cm³ (298 K).", "Measured on PbO2 (rutile, P42/mnm): formation enthalpy -277 kJ/mol (298 K).", "Measured on PbO2 (plattnerite, P42/mnm): formation enthalpy -277.4 kJ/mol (298.15 K).", "Measured on PbO2 (tetragonal, P42/mnm): formation enthalpy -277 kJ/mol.", "Measured on PbO2 (β, P42/mnm): optical gap 1.7 eV.", "Measured on PbO2 (P42/mnm): volume 13.88 Å³/atom (diffraction).", "Measured on PbO2 (P42/mnm): volume 13.87 Å³/atom (diffraction)."], "structure": {"origin_choice": 2, "cell": {"a": 4.229, "c": 10.743}, "sites": [["Pb", "4a", 0, 0.75, 0.125], ["O", "8e", 0, 0.25, 0.0771]], "relaxed_in": "r²SCAN", "before_relaxation": {"source": "a calculated one from the Open Quantum Materials Database", "space_group": "I4_1/amd", "origin_choice": 2, "cell": {"a": 4.228, "c": 10.756}, "sites": [["Pb", "4a", 0, 0.75, 0.125], ["O", "8e", 0, 0.25, 0.0781]]}}, "notes_on_the_results": {"notes": ["With a gap as narrow as this crystal's, r²SCAN can put the wrong valley lowest, as it does in Ge.", "Through its 6 O, Pb shares edges with 4 Pb, and corners with 4 Pb (Pb–O–Pb 153°).", "The crystal lies 76 meV per atom above another structure of this formula, a measured one (COD 9014175) in space group P4_2/mnm. That structure has a formation energy of −0.964 eV per atom and 14.1 Å³ per atom, and is listed with 12 atoms in its primitive cell. On its own mesh of k-points, that structure's gap is 0.1 eV in r²SCAN (a full calculation, which looks between those k-points, may find it up to 1 eV narrower, or closed).", "No moments survive from a start with parallel spins.", "The band gap is indirect, from a point near k = (0.37, 0.03, 1) to Γ. The least direct gap lies at Γ. Here k is in the reciprocal axes of the conventional cell.", "Spin–orbit coupling changes the gap by at most a third, and on average narrows the direct gaps by under a third of the least one, so the bands are taken not to be inverted by it.", "In r²SCAN, a gap as narrow as this crystal's is often half the real one, or less."]}, "run_times": {"relaxation_and_ground_state": ["The learned potential PET-MAD, first guess at the structure, which DFT may not use (6 atoms): 14 s on 4 vCPUs (Intel Xeon).", "r²SCAN single point, 5 runs (6 atoms): from 4 s (400 k-points) to 7 s (128 k-points, spin-polarised) on 4 vCPUs (AMD EPYC), summing to 26 s.", "r²SCAN relaxation (6 atoms, 200 k-points, 6 steps): 9 s on 4 vCPUs (AMD EPYC).", "r²SCAN single point with band energies, 3 runs (6 atoms, 243 k-points): from 3 s (bands at 17 k-points) to 9 s (bands at 129 k-points) on 4 vCPUs (AMD EPYC), summing to 16 s.", "r²SCAN+SOC single point with band energies (6 atoms, 147 k-points, bands at 10 k-points): 9 s on 4 vCPUs (AMD EPYC).", "r²SCAN+SOC single point with band energies (6 atoms, 147 k-points, with a search for the band edges over many further k-points): 9 s on 16 vCPUs (AMD EPYC).", "Together these used 7.3 vCPU-minutes."]}}